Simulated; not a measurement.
{"formula": "BaSr4Zn5", "space_group": "P4/mmm", "property": "optical response and colour of a metal", "method": {"name": "r²SCAN", "program": "dft", "known_error": "In our tests on 21 metals, its reflectance near 633 nm missed the measured one by 4 percentage points in the median, but by 19 to 28 in copper, TiN and AuAl₂, and in an earlier test by 38 in VN."}, "notes": ["The spectrum is that of independent particles, without local fields or spin–orbit coupling. The free electrons' damping isn't calculated, but taken as 0.1 eV. The transitions between bands are smeared by 0.1 eV, and their lifetimes, which would smooth peaks and dips, are left out.", "A reflectance is a flat surface's at normal incidence, and the colour is that of its mirror reflection in daylight. They and ε are means over polarisations. The film is free-standing and has that mean ε, and the sunlight is AM1.5G. The sphere is far smaller than the wavelength, and a value for a range is a mean over photon energy. The dip is the lowest clear local minimum from 390 to 750 nm, and its place is only rough.", "The lowest plasmon is taken as the first energy at which ε₁ rises through zero with an ε₂ under 2, or under 5 if that zero is sharp. The strongest peak of energy loss can lie far higher. Over 8 eV ε₁ often grazes zero, so the plasmon can be many eV wide, and another zero could have counted. Its energy hasn't been tested against measurement."], "structure": {"cell": {"a": 3.932, "c": 19.535}, "sites": [["Ba", "1a", 0, 0, 0], ["Sr", "2g", 0, 0, 0.2049], ["Sr", "2g", 0, 0, 0.4014], ["Zn", "1d", 0.5, 0.5, 0.5], ["Zn", "2h", 0.5, 0.5, 0.1094], ["Zn", "2h", 0.5, 0.5, 0.3029]], "relaxed_in": "r²SCAN", "starting_structure": "a calculated one from the Alexandria database"}, "values": {"unscreened_plasma_energy_of_free_electrons_eV": 4.44, "least_unscreened_plasma_energy_over_polarisations_eV": 3.88, "polarisation_of_plasmon_and_onset": "across c", "lowest_plasmon_eV": 9.21, "interband_onset_eV": null, "reflectance_percent": {"450 nm": 63, "550 nm": 61, "633 nm": 61, "650 nm": 60}, "permittivity_at_633_nm": {"ε1": -7.2, "ε2": 12}, "dip_in_reflectance": {"wavelength_nm": 690, "reflectance_percent": 58}, "interband_ε2": {"0.5 eV": 61, "0.75 eV": 43, "1 eV": 23, "1.25 eV": 12, "1.5 eV": 9.5, "2 eV": 11, "3 eV": 3.5, "5 eV": 4.0}, "plasmonic_quality_−ε1/ε2_at_633_nm": 0.61, "colour_CIELAB": {"L*": 83, "a*": 0, "b*": -1, "C*": 1}, "sunlight_absorbed_by_an_opaque_piece_percent": 32, "daylight_through_a_10_nm_film_percent": 39, "width_of_hyperbolic_range_eV": 0.0, "absorption_of_a_small_sphere_in_water_um2_per_um3": {"400 to 700 nm": 39, "700 to 1350 nm": 7.1}, "mean_interband_ε2_from_800_to_2500_nm": 28}, "ground_state": {"method": "r²SCAN", "program": "dft", "energy_above_hull_meV_per_atom": 40, "magnetic_order": "none"}, "notes_on_the_results": {"notes": ["The free electrons' plasma energy is 4.44 eV (4.7 across c and 3.9 along c). The plasmon is given for light polarised across c, where the crystal conducts best. With the transitions between bands, the lowest plasmon lies at 9.21 eV, where that polarisation's ε₁ rises through zero and ε₂, with the free electrons' part, is 0.60.", "Up to 8 eV, the mean ε₂ of the transitions between bands has local peaks of 5.0 at 4.7 eV and 1.8 at 7.3 eV. For light polarised across c, the ε₂ of the transitions between bands is already over 1 at 0.3 eV, the lowest energy that is looked at, so no onset is given. A clear window, in which it stays under 1 just above the plasmon, is looked for only where the plasmon lies under 5 eV.", "Between 0.5 and 5 eV, a small sphere of it in water absorbs with its most prominent peak at 3.18 eV, where its cross-section for each volume is 98 μm² per μm³ and ε is −2.8 + 3.3i for the polarisation that absorbs most. By 5 eV that cross-section has risen further, to 127. The sphere's plasmon needs ε₁ near −3.5 and a small ε₂."]}, "run_times": {"this_property": ["r²SCAN single point with independent-particle optics (10 atoms, 256 k-points, 128-point k-mesh for the optics, 167 bands, k·p interpolation between the k-points): 87 s on 4 vCPUs (AMD EPYC)."]}}